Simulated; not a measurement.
{"property": "core-level binding energies and their shifts (XPS)", "surface": "bare Al(111)", "species": "SiCl4 (silicon tetrachloride), after a reaction on the surface. It is split into Cl3Si (bonded to the surface's Al) and Cl (bonded to the surface's Al). Within the adsorbate 1 Si–Cl bond opened.", "structure_from": "r²SCAN+rVV10 in our DFT code relaxed it, after a search with a learned potential. That search was for the whole adsorbate and met this product on the way, so other products may lie lower, and the barrier to it wasn't calculated. In that functional it lies at -1.00 eV from the clean slab and the free adsorbate.", "series": ["Core levels of the products of the adsorption of the chlorosilanes on bare Al(111), changing the number of Cl", "Core levels of the products of the adsorption of the methylchlorosilanes on bare Al(111), changing the number of Cl", "Core levels of the products of the adsorption of the compounds SiX4 on bare Al(111), changing the ligands", "Core levels of the products of the adsorption of the compounds MCl4 on bare Al(111), changing the central atom M", "Core levels of the products of the adsorption of SiCl4 on the close-packed faces of bare metals, changing the metal"], "slab": "The slab was cut from the bulk crystal, with 4 atomic layers. The lowest 2 are held at the bulk's places. Here its cell has 64 Al, Si and 4 Cl in all, on 1.10 nm², which makes 0.91 of the added species per nm².", "definition": "A binding energy is the energy that takes one electron out of that atom's core shell, with the other electrons relaxed and the nuclei held, as in the main line of an X-ray photoelectron spectrum (XPS). It counts from the Fermi level. For a shift from a gas, the clean face's work function is added. A shift is this line less the other, so that a positive one is a higher binding energy. Its initial-state part is the change in the depth of the shell's Kohn–Sham level without a hole, and its final-state part is the rest, which is negative where the hole is better screened. Satellites, multiplets and vibrations are left out.", "method": "Plane-wave PAW DFT in VASP 6.6.1, in r²SCAN, RPBE and PBEsol, all on that one structure, with a cutoff of 450 eV, real-space projectors, Gaussian smearing of 0.15 eV, a Γ-centred 3×3 mesh, and the Coulomb kernel cut off across the vacuum. The PAW files are Al_GW, Si_GW and Cl_GW. Each energy is the difference of two self-consistent total energies, with and without the hole (ΔSCF). The hole is spherical and has no spin, and the rest of the core is frozen. The runs have no spin. The electron goes to the Fermi level. Our own classical correction, for a charge and its mirror image with the calculated dipole, takes out the repulsion of the hole's periodic images. Charges are Bader's, from critic2, and count the hole's own. They're only a rough guide to a shift, since a hole makes its atom's basin swell, and the border between two atoms of one element moves easily. So a species' gain of Bader electrons overstates what the hole draws from the slab, most of all where its atom is bonded to the surface. A bond here is a distance within about 0.4 Å of the sum of two covalent radii.", "scale": "The calculation gives only differences, so each functional is made to match one measured line of each element, which no shift depends on: Si 2p3/2 at 107.1 eV in SiH4 gas (our estimate from the 107.3 eV that Ozaki et al., 2016 give for Si 2p, which we take for the doublet's centre); Cl 2p3/2 at 207.39 eV in HCl gas (as given by Beach, 1985); Al 2p3/2 at 72.7 eV from the Fermi level in aluminium (as given by Preobrajenski et al., 2021).", "known_errors": "Our lab check was on faces of metals, clean and with atoms or small molecules. r²SCAN missed 19 measured shifts of the substrate's own top atoms by 0.07 eV on average, or 20% of their mean size (RPBE by 0.06 eV and PBEsol by 0.06 eV), and by 0.1 at most, and had the right sign in 15 of the 15 of 0.2 eV or more. It missed 34 binding energies by 0.20 eV on average, or 0.05% (RPBE by 0.26 eV and PBEsol by 0.27 eV), and by 0.7 at most. In a change of those from one species or surface to another it missed by 0.29 eV, or 23% of the changes' mean size. That met our own marks. It had no case like this one, with such a species on this sort of substrate, so these values' errors may be larger. On the molecules by which we chose the PAW files, r²SCAN's shifts differed on average from those of all-electron PySCF, whose whole core relaxes, by 0.18 eV for Si (7%; 6 molecules; 0.11 eV in the final-state part alone), 0.09 eV for Cl (3%; 7 molecules; 0.03 eV in the final-state part alone) and 0.15 eV for Al (6%; 6 molecules; 0.09 eV in the final-state part alone). In tests on Al, Cu or Ru, a line moved by 0.02 eV on average and 0.07 at most with the holes twice as far apart, at the same coverage (6 holes, in PBEsol); by 0.01 eV on average and 0.02 at most with a finer k-mesh (6 holes, in PBEsol); by 0.04 eV on average and 0.14 at most with a cutoff of 600 eV and exact projectors (6 holes, in r²SCAN). At the top of a tall species the holes' distance moved one by 0.11 eV. No thicker slab of a metal was tested. No shift of a surface species from a free molecule was checked against measurements, and such a one also has the error of the face's vacuum level. The lines are for this coverage, and include the field of the species in the other cells. In three PBEsol tests outside metals, a quarter of the coverage moved a line by 0.14 to 0.37 eV, or 14 to 27% of the species' change to the vacuum level. A line also depends on its structure: bonds 0.02 Å shorter moved one molecule's Hf 4f by 0.22 eV.", "substrate": {"about": "Its own lines are of a hole in a supercell of 64 atoms of the bulk crystal, at the slab's calculated lattice. The scales' crystals have lattices of their own, so even a pure metal's line can differ a little from the one that sets its scale.", "binding_energy_eV": {"Al 2p3/2": {"r²SCAN": 72.65, "RPBE": 72.64, "PBEsol": 72.64}}, "clean_face's_work_function_eV": {"r²SCAN": 4.07, "RPBE": 3.97, "PBEsol": 4.1}, "work_function_with_the_species_in_r²SCAN_eV": 4.91}, "lines": [{"line": "Si 2p3/2", "atom": "Si1", "which_is": "Si in Cl3Si, bonded to 3 Cl, and to Al of the surface", "atoms_like_it_with_itself": 1, "bond_lengths_ang": {"Cl": [2.06, 2.06, 2.19], "surface Al": [2.49]}, "height_over_the_clean_face's_outermost_heavy_atom_ang": 2.6, "binding_energy_eV": {"r²SCAN": 101.69, "RPBE": 101.59, "PBEsol": 101.65}, "shifts": [{"from": "free SiCl4's Si bonded to 4 Cl", "eV": {"r²SCAN": -4.44, "RPBE": -4.35, "PBEsol": -4.24}, "initial-state_part_in_r²SCAN_eV": -1.72, "final-state_part_in_r²SCAN_eV": -2.72}], "in_r²SCAN": {"bader_charge_without_and_with_the_hole_e": [1.5, 1.09], "species'_gain_of_bader_electrons_with_the_hole": 0.66, "correction_for_the_hole's_images_already_included_eV": -0.02}}, {"line": "Cl 2p3/2", "atom": "Cl2", "which_is": "Cl, bonded to Al of the surface", "atoms_like_it_with_itself": 1, "bond_lengths_ang": {"surface Al": [2.19]}, "height_over_the_clean_face's_outermost_heavy_atom_ang": 2.6, "binding_energy_eV": {"r²SCAN": 198.05, "RPBE": 198.08, "PBEsol": 198.15}, "shifts": [{"from": "free SiCl4's Cl bonded to Si", "eV": {"r²SCAN": -4.6, "RPBE": -4.56, "PBEsol": -4.45}, "initial-state_part_in_r²SCAN_eV": -1.91, "final-state_part_in_r²SCAN_eV": -2.69}], "in_r²SCAN": {"bader_charge_without_and_with_the_hole_e": [-0.82, -0.1], "species'_gain_of_bader_electrons_with_the_hole": 0.37, "correction_for_the_hole's_images_already_included_eV": -0.03}}, {"line": "Cl 2p3/2", "atom": "Cl3", "which_is": "Cl in Cl3Si, bonded to Si, and to Al of the surface", "atoms_like_it_with_itself": 1, "bond_lengths_ang": {"Si": [2.19], "surface Al": [2.61]}, "height_over_the_clean_face's_outermost_heavy_atom_ang": 2.7, "binding_energy_eV": {"r²SCAN": 199.41, "RPBE": 199.37, "PBEsol": 199.41}, "shifts": [{"from": "free SiCl4's Cl bonded to Si", "eV": {"r²SCAN": -3.24, "RPBE": -3.27, "PBEsol": -3.19}, "initial-state_part_in_r²SCAN_eV": -0.47, "final-state_part_in_r²SCAN_eV": -2.77}], "in_r²SCAN": {"bader_charge_without_and_with_the_hole_e": [-0.8, -0.13], "species'_gain_of_bader_electrons_with_the_hole": 0.45, "correction_for_the_hole's_images_already_included_eV": -0.03}}, {"line": "Cl 2p3/2", "atom": "Cl4", "which_is": "Cl in Cl3Si, bonded to Si", "atoms_like_it_with_itself": 2, "bond_lengths_ang": {"Si": [2.06]}, "height_over_the_clean_face's_outermost_heavy_atom_ang": 3.8, "binding_energy_eV": {"r²SCAN": 199.36, "RPBE": 199.32, "PBEsol": 199.34}, "shifts": [{"from": "free SiCl4's Cl bonded to Si", "eV": {"r²SCAN": -3.29, "RPBE": -3.32, "PBEsol": -3.26}, "initial-state_part_in_r²SCAN_eV": -1.06, "final-state_part_in_r²SCAN_eV": -2.23}], "in_r²SCAN": {"bader_charge_without_and_with_the_hole_e": [-0.74, -0.06], "species'_gain_of_bader_electrons_with_the_hole": 0.5, "correction_for_the_hole's_images_already_included_eV": -0.09}}, {"line": "Al 2p3/2", "atom": "Al5", "which_is": "surface Al bonded to 9 Al, and to Si of the species", "atoms_like_it_with_itself": 1, "bond_lengths_ang": {"Al": "2.83 to 2.95", "species Si": [2.49]}, "height_over_the_clean_face's_outermost_heavy_atom_ang": 0.2, "binding_energy_eV": {"r²SCAN": 72.58, "RPBE": 72.63, "PBEsol": 72.64}, "shifts": [{"from": "the substrate's own line", "eV": {"r²SCAN": -0.07, "RPBE": -0.01, "PBEsol": 0.0}, "initial-state_part_in_r²SCAN_eV": -0.09, "final-state_part_in_r²SCAN_eV": 0.02}], "in_r²SCAN": {"bader_charge_without_and_with_the_hole_e": [0.55, -0.98], "correction_for_the_hole's_images_already_included_eV": 0.0}}, {"line": "Al 2p3/2", "atom": "Al6", "which_is": "surface Al bonded to 9 Al, and to Cl of the species", "atoms_like_it_with_itself": 1, "bond_lengths_ang": {"Al": "2.78 to 2.92", "species Cl": [2.61]}, "height_over_the_clean_face's_outermost_heavy_atom_ang": 0.1, "binding_energy_eV": {"r²SCAN": 72.96, "RPBE": 72.99, "PBEsol": 72.99}, "shifts": [{"from": "the substrate's own line", "eV": {"r²SCAN": 0.31, "RPBE": 0.34, "PBEsol": 0.35}, "initial-state_part_in_r²SCAN_eV": 0.38, "final-state_part_in_r²SCAN_eV": -0.07}], "in_r²SCAN": {"bader_charge_without_and_with_the_hole_e": [0.33, -0.98], "correction_for_the_hole's_images_already_included_eV": 0.0}}, {"line": "Al 2p3/2", "atom": "Al7", "which_is": "surface Al bonded to 6 Al, and to Cl of the species", "atoms_like_it_with_itself": 1, "bond_lengths_ang": {"Al": [2.84, 2.85, 2.85, 2.86, 2.86, 2.87], "species Cl": [2.19]}, "height_over_the_clean_face's_outermost_heavy_atom_ang": 0.4, "binding_energy_eV": {"r²SCAN": 73.01, "RPBE": 73.02, "PBEsol": 73.02}, "shifts": [{"from": "the substrate's own line", "eV": {"r²SCAN": 0.36, "RPBE": 0.38, "PBEsol": 0.38}, "initial-state_part_in_r²SCAN_eV": 0.29, "final-state_part_in_r²SCAN_eV": 0.07}], "in_r²SCAN": {"bader_charge_without_and_with_the_hole_e": [0.81, -0.42], "correction_for_the_hole's_images_already_included_eV": 0.0}}], "agreement_of_the_functionals": {"shifts_whose_sign_they_agree_on": 6, "shifts_whose_sign_they_disagree_on": 0, "other_shifts_within_0.1_eV_of_zero_in_one_or_more": 1, "their_mean_span": "0.09 eV, or 4% of the shifts' mean size"}, "clean_face's_top_atoms'_binding_energies_in_r²SCAN_eV": ["Al bonded to 9 Al, 0.0 Å deep: 72.58", "Al bonded to 12 Al, 2.3 Å deep: 72.63"], "structure": {"about": "In Å, with z along the outward normal. The atoms with lines are numbered, and the rest of the species and the slab's nearest atoms follow.", "cell_ang": [[11.281, 0.0, 0.0], [-5.641, 9.77, 0.0], [0.0, 0.0, 21.0]], "atoms": ["Si1 0.00 0.00 0.00", "Cl2 1.76 -3.07 -0.06", "Cl3 -1.11 1.88 0.10", "Cl4 -1.18 -1.21 1.17", "Al5 0.25 -0.46 -2.44", "Al6 -1.18 2.01 -2.50", "Al7 1.67 -2.92 -2.24", "Cl 1.69 0.47 1.09", "Al -2.56 4.42 -2.66", "Al 0.25 4.43 -2.65", "Al 3.07 -0.46 -2.63", "Al -4.00 1.98 -2.62", "Al 1.66 1.99 -2.65", "Al 4.49 -2.91 -2.64", "Al -1.18 -2.92 -2.63", "Al -2.60 -0.47 -2.64", "Al 0.23 -5.36 -2.64", "Al -2.57 2.78 -4.93", "Al -1.14 0.36 -4.89", "Al 0.23 2.79 -4.94", "Al 0.27 -2.08 -4.87", "Al 1.64 0.34 -4.92", "Al 1.65 -4.50 -4.91", "Al 3.04 -2.11 -4.90"]}, "run_times": ["the ground state of a slab in VASP, in PBEsol and then RPBE and then r²SCAN (69 atoms): 586 s on 16 vCPUs (AMD EPYC).", "a core hole of a slab in VASP, in PBEsol and then RPBE and then r²SCAN, 7 runs (69 atoms): 260 to 630 s each on 16 vCPUs (AMD EPYC, Intel Xeon)."]}